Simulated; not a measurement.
{"formula": "LaPtCuSn2", "space_group": "P4/nmm", "property": "plasma frequency and Fermi velocity", "method": {"name": "r²SCAN", "program": "The DFT code and BoltzTraP2 26.3.1", "known_error": "In our tests on 28 metals, its plasma frequencies missed the measured ones by 13% in the median and were mostly too high, most of all in the magnets Fe and FeSn, at 1.7 and 2.6 times the measured."}, "notes": ["BoltzTraP2 interpolated the bands from 234 irreducible k-points. The sums over the Fermi surface are at 300 K, without spin–orbit coupling. The plasma frequency is Drude's, unscreened. All electrons are taken to have one mean free path λ, which isn't calculated. Correlations that make electrons heavier are left out."], "structure": {"origin_choice": 2, "cell": {"a": 4.522, "c": 10.839}, "sites": [["La", "2c", 0.25, 0.25, 0.2395], ["Pt", "2c", 0.25, 0.25, 0.633], ["Cu", "2a", 0.75, 0.25, 0], ["Sn", "2b", 0.75, 0.25, 0.5], ["Sn", "2c", 0.25, 0.25, 0.8769]], "relaxed_in": "r²SCAN", "starting_structure": "a calculated one from the Open Quantum Materials Database"}, "values": {"plasma_frequency_eV": 4.95, "rms_fermi_velocity_1e5_m_per_s": 7.38, "resistivity_times_mean_free_path_1e-16_ohm_m2": 15.5, "lowest_plasma_frequency_eV": 3.97, "highest_plasma_frequency_eV": 5.38, "resistivity_times_mean_free_path_along_best_axis_1e-16_ohm_m2": 13.1, "resistivity_times_mean_free_path_along_worst_axis_1e-16_ohm_m2": 24.1}, "ground_state": {"method": "r²SCAN", "program": "dft", "energy_above_hull_meV_per_atom": 1, "magnetic_order": "none"}, "notes_on_the_results": {"notes": ["The plasma frequency is 5.38 eV in the ab plane and 3.97 along c, with a root mean square of 4.95. On their own k-mesh, these sums have 0.38 states per eV and atom at the Fermi level.", "The resistivity times λ is 13.1 × 10⁻¹⁶ Ω m² in the ab plane and 24.1 along c, with a harmonic mean of 15.5."]}, "run_times": {"this_property": ["r²SCAN single point with band energies (10 atoms, 196 k-points, bands at 42 k-points): 27 s on 4 vCPUs (Intel Xeon).", "r²SCAN single point with band energies, 4 runs (10 atoms, 196 k-points): from 7 s (bands at 105 k-points) to 56 s (bands at 320 k-points) on 16 vCPUs, summing to 85 s.", "BoltzTraP2, band interpolation and Boltzmann transport, 3 runs (10 atoms, 5 bands): from 6 s (105 irreducible k-points) to 7 s (234 irreducible k-points) on 4 vCPUs (Intel Xeon), summing to 20 s.", "Together these used 26 vCPU-minutes."]}}